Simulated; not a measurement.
{"formula": "KNaSO4", "space_group": "P3m1", "property": "spin–orbit splittings at the band edges", "method": {"name": "r²SCAN with spin–orbit coupling", "program": "dft", "known_error": "In our tests on 11 semiconductors with no atom heavier than tellurium, r²SCAN's split-off energies were typically 5% under the measured ones (in Carrier and Wei, arXiv:cond-mat/0403409), while its gaps are usually too narrow, and its spin splittings have had only one test against measurement (Sakano et al., arXiv:1205.3005)."}, "notes": ["The bands, and so the gap, were made self-consistent with spin–orbit coupling, with no atom moved.", "The remaining notes are on the crystal's structure and ground state.", "The gap in r²SCAN is typically 20 to 30% too narrow, by our tests."], "values": {"r²SCAN_gap_without_the_coupling_eV": 6.01, "r²SCAN_gap_with_the_coupling_eV": 6.01, "valence_top_at": "A", "conduction_bottom_at": "Γ", "valence_spin_splitting_meV": 0, "valence_spin_splitting_coefficient_α_eV_Å": "under 0.05", "conduction_spin_splitting_meV": 0, "conduction_spin_splitting_coefficient_α_eV_Å": "under 0.05"}, "structure": {"cell": {"a": 5.581, "c": 7.16}, "sites": [["K", "1a", 0, 0, 0], ["K", "1b", "1/3", "2/3", 0.3328], ["Na", "1a", 0, 0, 0.4988], ["Na", "1c", "2/3", "1/3", 0.7011], ["S", "1b", "1/3", "2/3", 0.7718], ["S", "1c", "2/3", "1/3", 0.2258], ["O", "1b", "1/3", "2/3", 0.9756], ["O", "1c", "2/3", "1/3", 0.0205], ["O", "3d", 0.1891, 0.8109, 0.6981], ["O", "3d", 0.8107, 0.1893, 0.2984]], "relaxed_in": "r²SCAN", "starting_structure": "a calculated one from the Materials Project"}, "ground_state": {"method": "r²SCAN", "program": "dft", "energy_above_hull_meV_per_atom": 14, "magnetic_order": "none"}, "notes_on_the_results": {"notes": ["Without the coupling, neither edge is a threefold level that lies clear of the other bands, so no split-off energy is given.", "Spins at the valence edge: the band's two branches lie within 1 meV of each other. Near A they have no splitting that is linear in k, or one with a coefficient under 0.05 eV Å.", "Spins at the conduction edge: the band's two branches lie within 1 meV of each other. Near Γ they have no splitting that is linear in k, or one with a coefficient under 0.05 eV Å."]}, "run_times": {"this_property": ["r²SCAN+SOC single point with band energies (14 atoms, 4×4×4 k-mesh, with a search for the band edges over many further k-points): 23 s on 16 vCPUs (AMD EPYC)."]}}